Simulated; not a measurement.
{"formula": "CuTaO3", "space_group": "R-3", "property": "effective masses", "method": {"name": "r²SCAN without spin–orbit coupling or phonons, as the bare bands' conductivity masses, averaged over each edge's carriers at 300 K", "program": "The DFT code and BoltzTraP2 26.3.1"}, "notes": ["A carrier's mass is the harmonic mean over directions.", "The distance to the next band is the least at one k-point, among the states within 0.1 eV of the edge.", "Spin–orbit coupling on its heavy atoms can change the masses markedly.", "Coordinates of k are in the reciprocal axes of the conventional cell.", "The remaining notes are on the crystal's structure and ground state.", "r²SCAN binds monovalent Cu in oxides too weakly against divalent Cu and the metal, by about 0.1 eV for each Cu atom in our test against measurement. So it makes Cu₂O unstable against CuO and Cu, though the real one is stable.", "r²SCAN puts Cu's and Ag's filled d levels too high, so such a compound's gap is typically 0.8 to 1.5 eV too narrow, and can close."], "caution": "Some of these results are doubtful; see the notes after them.", "structure": {"cell": {"a": 5.281, "c": 14.358}, "sites": [["Cu", "6c", 0, 0, 0.12], ["Ta", "6c", 0, 0, 0.3475], ["O", "18f", 0.012, 0.3749, 0.9242]], "relaxed_in": "r²SCAN", "starting_structure": "a calculated one from the Open Quantum Materials Database"}, "values": {"electron_mass_mₑ": 2.3, "electron_masses_by_direction_mₑ": {"in the ab plane": 1.8, "along c": 4.8}, "electron_density_of_states_mass_mₑ": 9.0, "effective_density_of_conduction_states_at_300_K_per_cm3": 6.8e+20, "conduction_bottom_at": "near k = (0.07, 0.41, 0.32)", "distance_to_the_next_conduction_band_eV": 0.15, "hole_mass_mₑ": 9.9, "hole_masses_by_direction_mₑ": {"in the ab plane": 7.9, "along c": 20}, "hole_density_of_states_mass_mₑ": 22, "effective_density_of_valence_states_at_300_K_per_cm3": 2.5e+21, "valence_top_at": "near k = (0.16, 0.36, 0.61)", "distance_to_the_next_valence_band_eV": 0.0}, "ground_state": {"method": "r²SCAN", "program": "dft", "energy_above_hull_meV_per_atom": 146, "magnetic_order": "none"}, "notes_on_the_results": {"notes": ["The gap of these bands, 1.67 eV, is well under HSE06's with spin–orbit coupling, 2.94, so their edges may be other states than the real ones, or have other shapes.", "The remaining notes are on the crystal's structure and ground state.", "Another structure of this formula, one from the Materials Project in space group C2/m, lies 104 meV per atom below the crystal."], "on_the_method": {"known_error": "We have no test on bands as narrow as its holes', whose masses depend strongly on the functional, and whose real carriers often hop as small polarons."}}, "run_times": {"this_property": ["r²SCAN single point with band energies, 2 runs (10 atoms, 98 k-points): 6 s (bands at 2 k-points) and 9 s (bands at 78 k-points) on 4 vCPUs.", "r²SCAN single point with band energies, 4 runs (10 atoms, 98 k-points): from 7 s (bands at 280 k-points) to 10 s (bands at 255 k-points) on 16 vCPUs (AMD EPYC), summing to 35 s.", "BoltzTraP2, band interpolation and Boltzmann transport (10 atoms, 8 bands, 581 irreducible k-points): 14 s on 4 vCPUs (AMD EPYC).", "Together these used 11 vCPU-minutes."]}}